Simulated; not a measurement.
{"formula": "Si2Te3", "space_group": "P-31m", "property": "relaxed structure and formation energy", "method": {"name": "r²SCAN+rVV10", "program": "dft", "known_error": "On layered crystals in our tests, it missed measured formation enthalpies by 0.08 eV per atom and volumes by 1.9% on average. Its competing phases and elements may have used any of our builds. Put on one zero, their energies agreed within 0.13 meV per atom in nine of ten, but about one magnetic run in fifty ended in another state."}, "notes": ["A learned potential took the relaxation's first steps, and DFT finished it. No distortion of lower symmetry was looked for, except any that an order of spins or orbitals brings, so the crystal may be unstable against one.", "The values with spin–orbit coupling rest on a further run, with no atom moved. All the others leave it out.", "The hull is built from a list of measured and predicted phases of these elements, in the same method. Most of those were relaxed by a learned potential and then loosely by DFT, which in a few left the potential's cell as it was.", "The states at the Fermi level are averaged over about 0.1 eV.", "A label such as Si1 counts that element's sites, in the structure's order.", "The formation energy is relative to diamond Si and trigonal Te."], "values": {"formation_energy_eV_per_atom": 0.0, "energy_above_hull_meV_per_atom": 97, "cohesive_energy_eV_per_atom": 3.43, "band_gap_eV": 0.0, "states_at_fermi_level_per_eV_per_atom": 0.41, "unenhanced_sommerfeld_coefficient_mJ_per_K2_per_mol_of_atoms": 0.96, "density_g_per_cm3": 5.15, "volume_Å3_per_atom": 28.29, "magnetic_order": "none", "formation_energy_with_spin_orbit_eV_per_atom": 0.006, "band_gap_with_spin_orbit_eV": 0.0, "states_at_fermi_level_with_spin_orbit_per_eV_per_atom": 0.42, "dimensions_of_bonding": 2, "is_polar": false, "nearest_neighbours_Å": {"Si–Si": 2.29, "Si–Te": 2.51}, "neighbours": {"Si1": "6 Te at 2.84 Å [SiTe₆ octahedron, angles 83 to 100°]", "Si2": "1 Si at 2.29 Å and 3 Te at 2.51 Å [SiTe₃, with angles of 113°]", "Te": "3 Si (1 at 2.51 and 2 at 2.84 Å)"}, "lowest_mixture_of_other_formulas": [{"formula": "SiTe2", "space_group": "P2_1/c", "share_of_atoms": 0.9, "formation_energy_eV_per_atom": -0.082, "structure_is_by_analogy": true}, {"formula": "Si", "share_of_atoms": 0.1}], "energy_above_that_mixture_meV_per_atom": 74}, "measured": ["Measured on Si2Te3 (P-31c): band gap 2.2 eV.", "Measured on Si2Te3 (hexagonal, P-31c): band gap 1.89 eV.", "Measured on Si2Te3 (hexagonal, P-31c): density 4.53 g/cm³ (X-ray).", "Measured on Si2Te3 (P-31c): formation enthalpy -18.6 kcal/mol (298 K).", "Measured on Si2Te3 (P-31c): formation enthalpy -18.3 kcal/mol, or -0.159 eV/atom (mass spectrometry of vapour).", "Measured on Si2Te3 (P-31c): formation enthalpy -18.3 kcal/mol (mass spectrometry of vapour)."], "structure": {"cell": {"a": 6.781, "c": 7.106}, "sites": [["Si", "2c", "1/3", "2/3", 0], ["Si", "2e", 0, 0, 0.1609], ["Te", "6k", 0.3569, 0, 0.744]], "relaxed_in": "r²SCAN+rVV10", "before_relaxation": {"source": "a calculated one from the Alexandria database", "space_group": "P-31m", "cell": {"a": 6.824, "c": 7.419}, "sites": [["Si", "2c", "1/3", "2/3", 0], ["Si", "2e", 0, 0, 0.1552], ["Te", "6k", 0.3585, 0, 0.7531]]}}, "notes_on_the_results": {"notes": ["Through its 6 Te, Si1 shares edges with 3 Si, and corners with 6 Si (Si–Te–Si 99°). Through its 3 Te, Si2 shares corners with 6 Si (Si–Te–Si 99°).", "The strongest bonds, judged by their lengths, form layers, and the shortest contact between those is Te–Te at 3.97 Å.", "The crystal lies 97 meV per atom above another structure of this formula, one from our own calculations in space group P1. That structure has a formation energy of −0.097 eV per atom and 33.8 Å³ per atom, and is listed with 20 atoms in its primitive cell. On its own mesh of k-points, that structure's gap is 1.8 eV in r²SCAN+rVV10.", "No lower state came from starting with parallel or opposed spins."]}, "run_times": {"relaxation_and_ground_state": ["The learned potential PET-MAD, first guess at the structure, which DFT may not use (10 atoms): 10 s on 4 vCPUs (Intel Xeon).", "r²SCAN+rVV10 single point, 7 runs: from 5 s (10 atoms, 180 k-points, light settings) to 24 s (20 atoms, 75 k-points, spin-polarised, light settings) on 4 vCPUs, summing to 92 s.", "r²SCAN+rVV10 single point, 3 runs (light settings): from 5 s (10 atoms, 150 k-points) to 16 s (20 atoms, 90 k-points, spin-polarised) on 16 vCPUs, summing to 31 s.", "r²SCAN+rVV10 single point (20 atoms, 75 k-points, spin-polarised, light settings): 3 s on one H100 GPU.", "r²SCAN+rVV10 relaxation, 2 runs (10 atoms): 24 s (448 k-points, 4 steps) and 33 s (150 k-points, 7 steps) on 4 vCPUs (Intel Xeon).", "r²SCAN+rVV10 single point with band energies (10 atoms, 192 k-points, bands at 116 k-points): 9 s on 16 vCPUs (AMD EPYC).", "r²SCAN+rVV10 single point with density of states (10 atoms, 81 k-points, 648-point k-mesh for the density of states): 18 s on 4 vCPUs (Intel Xeon 6975P-C).", "r²SCAN+rVV10+SOC single point with density of states (10 atoms, 81 k-points, 648-point k-mesh for the density of states): 56 s on 4 vCPUs (Intel Xeon 6975P-C).", "Together these used 26 vCPU-minutes and 3 s of an H100."]}}